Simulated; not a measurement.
{"formula": "B4C", "space_group": "R-3m", "property": "an insulator's gap by GW with its levels iterated, and r²SCAN's screening held", "method": {"name": "evGW₀, starting from the crystal as relaxed in r²SCAN", "program": "VASP 6.6.1; our DFT code", "as_run": ["evGW₀, by VASP on top of our DFT code's G₀W₀, on the structure that r²SCAN relaxed in our DFT code, without spin–orbit coupling or phonons. The levels in G are iterated, while the orbitals and the screening stay r²SCAN's."], "by_quantity": ["band gap, least direct gap: evGW₀"], "in_general": "The quasiparticle levels are put back into the Green's function until they reproduce themselves, while the orbitals and the screening stay r²SCAN's. That suits s and p semiconductors, and fails where r²SCAN's bands are poor. Spin–orbit coupling and phonons are left out. On nine simple solids it missed measured gaps, with phonons' effect removed, by 0.1 eV on average and 0.4 at worst. Our DFT code calculates the first step and VASP the further cycles. Our own scripts extrapolate the first step in plane waves and k-points, add the cycles' change, and interpolate onto denser bands.", "caveats": ["This is the ideal B₁₂(CCC) structure that was first published. Real boron carbide has mostly B₁₁C icosahedra and C–B–C chains, and a model of that is calculated apart."]}, "notes": ["evGW₀, by VASP on top of our DFT code's G₀W₀, on the structure that r²SCAN relaxed in our DFT code, without spin–orbit coupling or phonons. The levels in G are iterated, while the orbitals and the screening stay r²SCAN's."], "structure": {"cell": {"a": 5.632, "c": 12.076}, "sites": [["B", "18h", 0.1079, 0.8921, 0.3861], ["B", "18h", 0.166, 0.834, 0.1404], ["C", "3a", 0, 0, 0], ["C", "6c", 0, 0, 0.1098]], "relaxed_in": "r²SCAN", "starting_structure": "a calculated one from the Materials Project"}, "values": {"band_gap_by_evGW₀_in_eV": 2.79, "least_direct_gap_by_evGW₀_in_eV": 2.82}, "notes_on_the_results": {"notes": ["Band gap by evGW₀: 2.79 eV, indirect, from a point near k = (0.33, 0, 0.29) to a point near k = (0.54, 0, 0.17). At their nearest, the two edges' k-points lie 0.28 Å⁻¹ apart. The least direct gap is 2.82 eV, at the zone-boundary point k = (0.5, 0, 0.5). Other k-points, in another valley or along a flat band, lie so near an edge in energy that whether the gap is direct is too close to tell. Here k is in the reciprocal axes of the conventional cell.", "Between the two edge states r²SCAN gives a gap of 1.79 eV, one step of GW from it gives 2.64 and evGW₀ gives 2.79.", "One step keeps only the share Z of the correction, 0.79 at the top and 0.78 at the bottom, and iterating the levels restores part of the rest.", "Convergence: the first step is our DFT code's, extrapolated in its k-mesh and basis, with a remainder that is fitted to higher cutoffs in small cells. What the cycles add to it is VASP's, on 27 k-points with the screening cut off at 100 eV. The numerical error is about ±0.09 eV, its largest part from the first step's extrapolations."], "on_the_method": {"caveats": ["The numerical error is about ±0.09 eV, its largest part from the first step's extrapolations."], "uncertainty_of_the_calculation": {"band gap": "0.09 eV"}}}, "run_times": {"this_calculation": ["Our DFT code, G₀W₀@r²SCAN quasiparticle energies with their ground state, 6 runs (15 atoms): from 5 s (4 k-points, 275 bands, 100 eV screening cutoff) to 3.5 min (4 k-points, 2,033 bands, 400 eV screening cutoff) on 4 vCPUs (Intel Xeon), summing to 8.0 min.", "Our DFT code, r²SCAN single point with band energies (15 atoms, 80 k-points, bands at 5 k-points): 4 s on 4 vCPUs (Intel Xeon)."]}}